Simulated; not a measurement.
{"formula": "FeAl4", "space_group": "C2/c", "property": "relaxed structure and formation energy", "method": {"name": "r²SCAN", "program": "dft", "known_error": "On magnetic metals in our tests, it missed measured formation enthalpies by 0.08 eV per atom and volumes by 2% on average. Its competing phases and elements may have used any of our builds. Put on one zero, their energies agreed within 0.13 meV per atom in nine of ten, but about one magnetic run in fifty ended in another state."}, "notes": ["A learned potential took the relaxation's first steps, and DFT finished it. No distortion of lower symmetry was looked for, except any that an order of spins or orbitals brings, so the crystal may be unstable against one.", "The hull is built from a list of measured and predicted phases of these elements, in the same method. Most of those were relaxed by a learned potential and then loosely by DFT, which in a few left the potential's cell as it was.", "In our tests the cohesive energies of 22 transition metals missed by 0.4 eV per atom on average, and a compound carries its elements' errors in proportion.", "The states at the Fermi level are averaged over about 0.1 eV.", "A label such as Fe1 counts that element's sites, in the structure's order.", "The formation energy is relative to ferromagnetic bcc Fe and fcc Al.", "Our list of phases has no other structure of this formula, so none was compared.", "r²SCAN puts the magnetic metals Cr, Fe and Co too low in energy beside many of their compounds, so one that has been made can seem unstable, most of all where that element is among its competing phases. In our tests, the formation energies of CoSb, Co₂P, Zr₂Co, HfCo₂, FeGe, FeSi and Cr₃Si lay about 0.1 to 0.2 eV per atom above measured ones, but those of Pt's alloys with Cr or Fe (CrPt₃, FePt, FePt₃ and Fe₃Pt) lay about as far below.", "r²SCAN can give a metal moments that are too large, or that the real one lacks, and can choose the wrong order."], "values": {"formation_energy_eV_per_atom": -0.084, "energy_above_hull_meV_per_atom": 104, "cohesive_energy_eV_per_atom": 3.89, "band_gap_eV": 0.0, "states_at_fermi_level_per_eV_per_atom": 0.33, "unenhanced_sommerfeld_coefficient_mJ_per_K2_per_mol_of_atoms": 0.77, "density_g_per_cm3": 3.2, "volume_Å3_per_atom": 16.99, "magnetic_order": "ferromagnetic", "kind_of_order_is_decided_in_this_method": true, "net_moment_μB_per_formula_unit": 0.99, "dimensions_of_bonding": 3, "is_polar": false, "nearest_neighbours_Å": {"Fe–Al": 2.31}, "neighbours": {"Fe1 and Fe2": "8 Al at 2.31 to 2.42 Å", "Al1, Al2, Al3, Al4, Al5, Al6 and Al7": "2 Fe at 2.31 to 2.42 Å (156 to 180° apart) and 8 Al at 2.68 to 3.05 Å"}, "lowest_mixture_of_other_formulas": [{"formula": "Fe4Al13", "space_group": "C2/m", "share_of_atoms": 0.85, "formation_energy_eV_per_atom": -0.221, "structure_is_from": "the Materials Project"}, {"formula": "Al", "share_of_atoms": 0.15}], "energy_above_that_mixture_meV_per_atom": 104}, "structure": {"cell": {"a": 13.199, "b": 11.289, "c": 8.679, "beta": 127.97}, "sites": [["Fe", "4e", 0, 0.2176, 0.25], ["Fe", "8f", 0.2103, 0.4285, 0.842], ["Al", "4c", 0.25, 0.25, 0], ["Al", "4e", 0, 0.6157, 0.25], ["Al", "8f", 0.1131, 0.0571, 0.4613], ["Al", "8f", 0.1109, 0.2918, 0.5793], ["Al", "8f", 0.1212, 0.1595, 0.1441], ["Al", "8f", 0.1187, 0.3823, 0.281], ["Al", "8f", 0.2182, 0.4705, 0.1132]], "relaxed_in": "r²SCAN", "before_relaxation": {"source": "a calculated one from the Alexandria database", "space_group": "C2/c", "cell": {"a": 13.152, "b": 11.352, "c": 8.726, "beta": 127.84}, "sites": [["Fe", "4e", 0, 0.2208, 0.25], ["Fe", "8f", 0.207, 0.4264, 0.838], ["Al", "4c", 0.25, 0.25, 0], ["Al", "4e", 0, 0.6069, 0.25], ["Al", "8f", 0.1023, 0.05, 0.4616], ["Al", "8f", 0.112, 0.2905, 0.5769], ["Al", "8f", 0.1208, 0.1574, 0.1463], ["Al", "8f", 0.1256, 0.3807, 0.2889], ["Al", "8f", 0.2253, 0.4703, 0.1182]]}}, "run_times": {"relaxation_and_ground_state": ["The learned potential PET-OMat, first guess at the structure, which DFT may not use (30 atoms): 11 s on 4 vCPUs (Intel Xeon).", "r²SCAN single point (30 atoms, 24 k-points, spin-polarised): 8 s on 16 vCPUs (AMD EPYC).", "r²SCAN single point (30 atoms, 180 k-points, spin-polarised): 4 s on one H100 GPU.", "r²SCAN relaxation (30 atoms, 105 k-points, spin-polarised, 11 steps): 80 s on 16 vCPUs (AMD EPYC).", "r²SCAN single point, 14 runs: from 22 s (30 atoms, 100 k-points, light settings) to 4.5 min (30 atoms, 100 k-points, spin-polarised, light settings) on 4 vCPUs, summing to 22 min.", "r²SCAN single point, 3 runs (60 atoms, 48 k-points, spin-polarised, light settings): 4 to 5 s each on one H100 GPU, summing to 14 s.", "r²SCAN single point, 4 runs (60 atoms, spin-polarised): from 19 s (48 k-points, light settings) to 2.0 min (50 k-points, light settings) on 16 vCPUs, summing to 4.2 min.", "r²SCAN single point, with its SCF unconverged (30 atoms, 100 k-points, spin-polarised, light settings): 19 min on 4 vCPUs (Intel Xeon 6975P-C).", "r²SCAN single point (30 atoms, 100 k-points, spin-polarised, light settings): 51 s on one H100 GPU.", "r²SCAN relaxation, 2 runs (60 atoms, 54 k-points, spin-polarised): 83 s (7 steps) and 3.8 min (9 steps) on 16 vCPUs (AMD EPYC).", "r²SCAN single point with band energies (30 atoms, 180 k-points, bands at 149 k-points, spin-polarised): 70 s on 16 vCPUs (AMD EPYC).", "Together these used 5.9 vCPU-hours and 69 s of an H100."]}}